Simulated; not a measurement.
{"material": "amorphous Zr₀.₆Al₀.₄O₁.₈ on monolayer WS₂", "family": "amorphous insulators on monolayer channels", "design": {"channel": "WS2", "host": "Zr", "guest": "Al", "share": 0.4, "nitrogen": 0}, "what": "one cell of amorphous Zr₀.₆Al₀.₄O₁.₈", "formula": "Al16Zr24O72", "method": "Quenched from the melt with the learned potential PET-MAD, which also gave the vibrations, and relaxed with its cell in r²SCAN (our DFT code). The gap with vibrations is from one snapshot, so its difference from the gap at rest is noisy. A gap is at Γ. It passes over one filled level for every 20 anions, and up to as many empty ones that are spread over fewer than ten atoms. The optical permittivity is from r²SCAN in VASP.", "check_against_measurements": {"summary": "This method failed its check, against 20 barriers for holes by photoemission on MoS₂ and WS₂ of one or more layers. A change of insulator was 1.31 eV off (root mean square), where 0.5 was allowed and predicting no change gives 1.28. The values were 1.0 eV off, and the worst, one each of TiO₂ and ZnO, 2.5 eV. Three changes of channel on silica were 0.95 eV off, against 0.57. Six conduction edges by internal photoemission were from 0.4 eV too low to 1.4 eV too high. These figures are from before hydrogen was tethered to the anions in the melt. The channel's gap, which the barrier for electrons subtracts, is unchecked, as are the density, the permittivity and the bonds.", "properties": {}}, "caveats": ["By our own rule, a cell is partly crystallised if its cations' strongest Bragg peak is over half a perfect crystal's. Glassy ones have 0.15 to 0.4 of it, and some lie between.", "The hybrid's gaps of these glasses can miss those of real films by about 2 eV either way. Silica's is 9.9 eV against a measured 8.9 (Afanas'ev and Stesmans, 2000)."], "quench_ps": 13.8, "partly_crystallised": false, "density_g_cm3": 4.585, "optical_permittivity_zz": 3.843, "gap_ev": {"r2scan": 4.338, "hse06": 5.451, "dielectric_dependent_pbe0": 6.32, "dielectric_dependent_pbe0_with_vibrations": 5.887}, "cations": {"Al": {"anions_around": 4.438, "median_bond_angstrom": 1.79}, "Zr": {"anions_around": 6.667, "median_bond_angstrom": 2.149}}, "largest_force_left_ev_angstrom": 0.059, "structure_from_learned_potential": {"lattice_angstrom": [[11.11, 0.0, 0.0], [0.0, 11.11, 0.0], [0.0, 0.0, 11.11]], "sites_fractional": [["O", 0.1348, 0.3878, 0.5435], ["O", 0.4427, 0.7026, 0.291], ["O", 0.8374, 0.6494, 0.1588], ["Zr", 0.6619, 0.5795, 0.7997], ["O", 0.5068, 0.912, 0.9046], ["Zr", 0.2662, 0.2719, 0.4739], ["Zr", 0.9201, 0.7031, 0.7345], ["O", 0.2084, 0.9297, 0.013], ["Zr", 0.6212, 0.8832, 0.744], ["O", 0.3019, 0.8846, 0.2189], ["O", 0.3786, 0.0937, 0.1231], ["O", 0.1558, 0.1207, 0.174], ["O", 0.4726, 0.3026, 0.1154], ["O", 0.704, 0.8087, 0.3242], ["O", 0.9196, 0.2103, 0.2331], ["Zr", 0.4799, 0.3689, 0.2939], ["Al", 0.7593, 0.515, 0.196], ["Zr", 0.5504, 0.0953, 0.4563], ["O", 0.2047, 0.0107, 0.3794], ["Zr", 0.1592, 0.537, 0.1413], ["O", 0.5151, 0.5096, 0.6888], ["Al", 0.7514, 0.7466, 0.4624], ["Al", 0.0943, 0.0279, 0.0584], ["Zr", 0.5474, 0.8442, 0.2524], ["O", 0.0656, 0.5308, 0.3158], ["O", 0.561, 0.1858, 0.3035], ["O", 0.4638, 0.958, 0.3779], ["O", 0.249, 0.3586, 0.7565], ["Al", 0.9322, 0.6538, 0.0249], ["O", 0.6035, 0.0964, 0.7074], ["O", 0.0253, 0.942, 0.1796], ["O", 0.8155, 0.4091, 0.0934], ["Al", 0.2005, 0.8074, 0.1161], ["O", 0.1288, 0.3589, 0.1819], ["O", 0.7306, 0.0952, 0.5079], ["O", 0.3776, 0.6959, 0.524], ["Zr", 0.1369, 0.9678, 0.6707], ["O", 0.743, 0.7438, 0.7653], ["Al", 0.6328, 0.8972, 0.0157], ["O", 0.7642, 0.8641, 0.5696], ["O", 0.003, 0.3541, 0.7475], ["Al", 0.0406, 0.6474, 0.4247], ["O", 0.9448, 0.7749, 0.9162], ["O", 0.82, 0.4598, 0.3336], ["O", 0.3689, 0.4227, 0.4507], ["Zr", 0.7546, 0.4449, 0.5171], ["Zr", 0.3676, 0.0229, 0.9365], ["Al", 0.836, 0.2533, 0.1045], ["Al", 0.22, 0.2066, 0.7928], ["O", 0.862, 0.155, 0.7222], ["O", 0.5136, 0.1451, 0.9578], ["O", 0.0011, 0.8596, 0.6923], ["Zr", 0.9844, 0.364, 0.3233], ["O", 0.1478, 0.7453, 0.3656], ["Zr", 0.2736, 0.276, 0.1054], ["Zr", 0.3723, 0.4703, 0.8363], ["O", 0.5209, 0.5139, 0.9491], ["O", 0.9665, 0.0267, 0.9597], ["O", 0.2608, 0.8994, 0.7915], ["O", 0.9031, 0.3314, 0.4966], ["O", 0.6806, 0.3156, 0.6093], ["O", 0.3502, 0.1144, 0.776], ["O", 0.2419, 0.8711, 0.5669], ["O", 0.485, 0.9036, 0.6293], ["Zr", 0.5881, 0.3169, 0.9599], ["Al", 0.8463, 0.9846, 0.5072], ["O", 0.8082, 0.5898, 0.9247], ["O", 0.6585, 0.6278, 0.5039], ["O", 0.7923, 0.8756, 0.0934], ["O", 0.4364, 0.1973, 0.5528], ["O", 0.2755, 0.4328, 0.9933], ["Zr", 0.4866, 0.5518, 0.5201], ["O", 0.5921, 0.4267, 0.4232], ["Al", 0.9456, 0.1461, 0.8553], ["O", 0.5849, 0.9855, 0.1402], ["Zr", 0.1266, 0.4966, 0.6892], ["O", 0.897, 0.7124, 0.4038], ["O", 0.0591, 0.721, 0.1293], ["Zr", 0.3632, 0.7837, 0.6932], ["O", 0.7206, 0.3884, 0.8563], ["O", 0.2221, 0.1785, 0.9554], ["O", 0.5231, 0.7217, 0.7731], ["O", 0.5648, 0.7589, 0.0849], ["Zr", 0.0175, 0.2345, 0.6023], ["O", 0.2847, 0.6732, 0.0829], ["O", 0.6889, 0.2057, 0.0823], ["Al", 0.7269, 0.1759, 0.6507], ["O", 0.2777, 0.5999, 0.7447], ["Zr", 0.8929, 0.8149, 0.2337], ["O", 0.0812, 0.1246, 0.7776], ["O", 0.3256, 0.2269, 0.304], ["O", 0.8015, 0.5411, 0.6753], ["O", 0.0152, 0.5714, 0.8109], ["O", 0.0402, 0.6228, 0.582], ["Zr", 0.036, 0.0668, 0.3263], ["Al", 0.5419, 0.1408, 0.13], ["Zr", 0.4586, 0.606, 0.1224], ["Al", 0.2892, 0.0506, 0.248], ["O", 0.5974, 0.5045, 0.1965], ["Al", 0.4742, 0.1882, 0.7138], ["O", 0.0894, 0.229, 0.402], ["O", 0.1971, 0.1654, 0.6088], ["O", 0.3499, 0.4784, 0.2115], ["O", 0.9187, 0.2536, 0.9651], ["O", 0.8873, 0.9576, 0.3572], ["Zr", 0.9002, 0.431, 0.8961], ["Al", 0.8674, 0.9039, 0.9567], ["O", 0.4791, 0.3167, 0.809], ["O", 0.989, 0.0547, 0.5347], ["Zr", 0.2974, 0.8222, 0.4002], ["O", 0.7304, 0.9452, 0.8907], ["O", 0.0182, 0.5162, 0.0273]]}, "structure_after_r2scan": {"lattice_angstrom": [[10.972, -0.151, -0.131], [-0.151, 11.156, 0.371], [-0.131, 0.371, 11.179]], "sites_fractional": [["O", 0.1462, 0.3776, 0.5398], ["O", 0.492, 0.6503, 0.3063], ["O", 0.8504, 0.6517, 0.1469], ["Zr", 0.6449, 0.5905, 0.7965], ["O", 0.507, 0.9102, 0.9382], ["Zr", 0.2729, 0.27, 0.4725], ["Zr", 0.9042, 0.7502, 0.7434], ["O", 0.2202, 0.9306, 0.0212], ["Zr", 0.5945, 0.8957, 0.7783], ["O", 0.3097, 0.8211, 0.2345], ["O", 0.3872, 0.0817, 0.1374], ["O", 0.1718, 0.1242, 0.1842], ["O", 0.4825, 0.2915, 0.1243], ["O", 0.6297, 0.8607, 0.4068], ["O", 0.9297, 0.1931, 0.2175], ["Zr", 0.5063, 0.3497, 0.3043], ["Al", 0.7774, 0.5189, 0.2064], ["Zr", 0.5409, 0.0448, 0.4794], ["O", 0.1946, 0.9914, 0.3715], ["Zr", 0.1599, 0.5292, 0.1112], ["O", 0.4972, 0.5376, 0.6784], ["Al", 0.7382, 0.7565, 0.4671], ["Al", 0.116, 0.0422, 0.0605], ["Zr", 0.5099, 0.8352, 0.2708], ["O", 0.0693, 0.525, 0.2846], ["O", 0.5705, 0.1731, 0.317], ["O", 0.4209, 0.972, 0.3637], ["O", 0.2348, 0.3689, 0.7575], ["Al", 0.9356, 0.659, 0.0132], ["O", 0.5984, 0.0961, 0.7286], ["O", 0.0371, 0.9491, 0.1755], ["O", 0.8573, 0.3994, 0.1529], ["Al", 0.2214, 0.7898, 0.1023], ["O", 0.1308, 0.3553, 0.169], ["O", 0.7247, 0.0619, 0.5333], ["O", 0.3642, 0.7067, 0.4994], ["Zr", 0.1651, 0.9819, 0.6876], ["O", 0.7162, 0.7645, 0.7593], ["Al", 0.6424, 0.8964, 0.0452], ["O", 0.8333, 0.8304, 0.5708], ["O", 0.9849, 0.3708, 0.7209], ["Al", 0.9752, 0.6099, 0.3828], ["O", 0.9371, 0.7977, 0.9226], ["O", 0.8493, 0.4946, 0.3512], ["O", 0.3907, 0.415, 0.4466], ["Zr", 0.7712, 0.4466, 0.5322], ["Zr", 0.3755, 0.0269, 0.951], ["Al", 0.8469, 0.258, 0.0936], ["Al", 0.2244, 0.2231, 0.8191], ["O", 0.8683, 0.1496, 0.7212], ["O", 0.513, 0.1471, 0.9629], ["O", 0.0129, 0.8958, 0.7237], ["Zr", 0.9808, 0.3591, 0.3026], ["O", 0.0742, 0.7448, 0.3583], ["Zr", 0.2827, 0.2787, 0.1172], ["Zr", 0.3663, 0.4794, 0.8203], ["O", 0.516, 0.5158, 0.9428], ["O", 0.978, 0.0488, 0.9636], ["O", 0.2934, 0.8944, 0.7893], ["O", 0.8957, 0.3122, 0.4784], ["O", 0.6922, 0.3096, 0.6213], ["O", 0.3409, 0.1246, 0.7834], ["O", 0.2125, 0.8566, 0.5772], ["O", 0.4932, 0.9107, 0.6168], ["Zr", 0.5778, 0.3198, 0.964], ["Al", 0.8531, 0.9749, 0.5012], ["O", 0.8117, 0.6086, 0.9094], ["O", 0.6655, 0.6248, 0.5181], ["O", 0.8014, 0.8876, 0.1048], ["O", 0.4445, 0.181, 0.5533], ["O", 0.2776, 0.4244, 0.9851], ["Zr", 0.4916, 0.5656, 0.4859], ["O", 0.6164, 0.4323, 0.4226], ["Al", 0.9536, 0.1674, 0.8516], ["O", 0.5909, 0.9778, 0.1637], ["Zr", 0.1062, 0.5039, 0.6593], ["O", 0.8452, 0.7141, 0.3666], ["O", 0.0765, 0.7146, 0.1085], ["Zr", 0.3559, 0.7693, 0.6779], ["O", 0.7142, 0.4033, 0.8786], ["O", 0.2184, 0.1705, 0.9716], ["O", 0.4963, 0.7316, 0.7947], ["O", 0.5716, 0.7575, 0.113], ["Zr", 0.0206, 0.2295, 0.5866], ["O", 0.3026, 0.66, 0.0671], ["O", 0.6947, 0.2133, 0.083], ["Al", 0.7272, 0.1628, 0.6545], ["O", 0.2617, 0.6058, 0.7241], ["Zr", 0.9187, 0.8158, 0.2284], ["O", 0.0894, 0.1526, 0.7715], ["O", 0.3354, 0.2229, 0.311], ["O", 0.786, 0.5342, 0.6963], ["O", 0.0086, 0.6057, 0.7687], ["O", 0.9879, 0.5663, 0.5339], ["Zr", 0.0303, 0.0706, 0.3193], ["Al", 0.5548, 0.135, 0.1518], ["Zr", 0.4767, 0.5903, 0.1249], ["Al", 0.3069, 0.0631, 0.2742], ["O", 0.6212, 0.4826, 0.1836], ["Al", 0.4738, 0.1943, 0.713], ["O", 0.096, 0.2322, 0.3897], ["O", 0.1999, 0.1434, 0.5858], ["O", 0.3673, 0.4573, 0.2044], ["O", 0.9154, 0.2779, 0.9485], ["O", 0.883, 0.9517, 0.3487], ["Zr", 0.8934, 0.455, 0.8545], ["Al", 0.8729, 0.9267, 0.9673], ["O", 0.4722, 0.3237, 0.8016], ["O", 0.9856, 0.0619, 0.5177], ["Zr", 0.2315, 0.8148, 0.4038], ["O", 0.7275, 0.9491, 0.9043], ["O", 0.0184, 0.524, 0.9928]]}, "run_times": ["r²SCAN and HSE06 on the channel in our DFT code, 2 runs (3 to 12 atoms): 22 to 28 s each on 16 vCPUs (AMD EPYC, Intel Xeon).", "melt, quench and vibrations of the glass with PET-MAD, 6 runs (112 atoms): 2,454 to 3,212 s each on 4 vCPUs (AMD EPYC).", "r²SCAN relaxation of the glass in our DFT code, 6 runs (112 atoms): 98 to 473 s each on 16 vCPUs (AMD EPYC, Intel Xeon).", "levels of the glass in our DFT code, once with HSE06 and twice with dielectric-dependent PBE0, 6 runs (112 atoms): 279 to 484 s each on 16 vCPUs (AMD EPYC, Intel Xeon).", "melt and quench of the film with PET-MAD, 16 runs (124 atoms): 737 to 2,290 s each on 4 vCPUs (AMD EPYC, Intel Xeon).", "relaxation of the sheet on the film with PET-MAD and D3, 16 runs (160 atoms): 264 to 735 s each on 4 vCPUs (AMD EPYC, Intel Xeon).", "r²SCAN+rVV10 relaxation of the stack in our DFT code, 16 runs (160 atoms): 63 to 152 s each on 16 vCPUs (AMD EPYC, Intel Xeon)."]}